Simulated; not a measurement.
{"formula": "CeTaO4", "space_group": "I4_1/a", "property": "refractive index and optical absorption", "method": {"name": "r²SCAN+U by independent particles, moved to HSE06's gap, without excitons, local fields, phonons or spin–orbit coupling", "program": "dft", "known_error": "We have no test on magnets, and in our tests on 54 other crystals with direct gaps over 1.2 eV, it missed the refractive index measured below the gap by 3% on average."}, "notes": ["Spin–orbit coupling, which is left out, splits a partly filled f shell, and may change the gap and this spectrum markedly.", "The onsets share the error of HSE06's gap. We have no test on such magnets, and in our tests on 44 magnetic insulators of 3d metals HSE06 missed the measured gap by 0.7 eV on average.", "The remaining notes are on the crystal's structure and ground state.", "In our tests on UO₂, CeO₂ and CeF₃, the gap in r²SCAN+U was about 1 to 3 eV too narrow (against the measured gaps in Chen and Kaltsoyannis, J. Phys. Chem. C 126, 11426, 2022; Lukens et al., Chemical Science, 2023; and Itoh et al., Journal of Luminescence, 2009).", "r²SCAN+U can choose the wrong magnetic order, or give one to a crystal that really has none."], "caution": "Some of these results are doubtful; see the notes after them.", "values": {"refractive_index_at_long_wavelengths": 1.96, "electronic_permittivity": 3.86, "refractive_index_at_589_nm": 1.99, "refractive_index_at_589_nm_by_polarisation": {"across c": 2.0, "along c": 1.97}, "birefringence_at_long_wavelengths": 0.035, "birefringence_at_589_nm": 0.035, "abbe_number": 49, "onset_of_direct_absorption_at_1_per_μm_eV": 3.93, "onset_above_band_gap_eV": 0.13, "onset_of_direct_absorption_at_10_per_μm_eV": 7.35, "direct_absorption_at_589_nm_per_μm": 0, "efficiency_of_an_ideal_solar_cell_0.5_μm_thick_by_direct_absorption_percent": 0.1}, "structure": {"origin_choice": 2, "cell": {"a": 5.375, "c": 11.498}, "sites": [["Ce", "4a", 0, 0.25, 0.125], ["Ta", "4b", 0, 0.25, 0.625], ["O", "16f", 0.1657, 0.0071, 0.712]], "relaxed_in": "r²SCAN+U (U = 1 eV on Ce)", "starting_structure": "a calculated one from the Open Quantum Materials Database"}, "ground_state": {"method": "r²SCAN+U", "program": "dft", "energy_above_hull_meV_per_atom": 17, "magnetic_order": "ferromagnetic", "kind_of_order_is_decided_in_this_method": false}, "notes_on_the_results": {"notes": ["Every transition is moved up by 2.05 eV, which makes the least direct gap 3.90 eV, as in HSE06. The band gap in HSE06 is 3.80 eV, and without phonons nothing is absorbed between the two.", "The transition across r²SCAN+U's least direct gap, at Γ, is forbidden or nearly so: its Kane energy 2|p|²/m is under 0.01 eV. No transition at that point up to 3.0 eV higher has a mean Kane energy of 1 eV.", "The polarisations' onsets lie close together: their spread, from where one reaches 1 per μm to where all do, is 0.01 eV.", "Up to 11 eV, the mean ε₂, smoothed by 0.1 eV, has peaks of 0.22 at 5.1 eV and 5.5 at 8.4 eV.", "The shift exceeds the gap that it corrects, so the strength of the absorption near the edge is uncertain. Where that absorption is strong, the index is uncertain too, even at long wavelengths. In a magnet one shift for all transitions is crude, and those within an ion's own shell, which colour many such crystals, are missing. r²SCAN+U misplaces the f levels of Ce, so the transitions from or to them are unreliable.", "The remaining notes are on the crystal's structure and ground state.", "The crystal lies 17 meV per atom above another structure of this formula, a measured one (COD 9009752) in space group P2_1/c.", "The magnetic order is undecided, since the lowest states are too close to rank with confidence.", "The gap depends on the order: in r²SCAN+U and on the same k-points, another state, with opposed spins and no net moment, has a gap that is 0.07 eV wider."]}, "run_times": {"this_property": ["HSE06 single point with band energies (12 atoms, 4×4×4 k-mesh, bands at 2 k-points, spin-polarised): 2.4 min on 16 vCPUs (Intel Xeon).", "r²SCAN+U single point with independent-particle optics (12 atoms, 256 k-points, 71 empty bands, k·p interpolation between the k-points, spin-polarised): 15 min on 4 vCPUs (Intel Xeon).", "r²SCAN+U single point with independent-particle optics (12 atoms, 256 k-points, 1 k-point for the optics, 52 empty bands, spin-polarised): 34 s on 16 vCPUs (Intel Xeon).", "Together these used 1.8 vCPU-hours."]}}